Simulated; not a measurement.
{"material": "amorphous Ca₀.₈Si₀.₂O₁.₂ on Si", "family": "amorphous insulators on silicon, germanium and other cubic channels", "design": {"channel": "Si", "host": "Ca", "guest": "Si", "share": 0.2, "nitrogen": 0}, "what": "one cell of amorphous Ca₀.₈Si₀.₂O₁.₂", "formula": "Ca40O60Si10", "method": "Quenched from the melt with the learned potential PET-MAD, which also gave the vibrations, and relaxed with its cell in r²SCAN (our DFT code). The gap with vibrations is from one snapshot, so its difference from the gap at rest is noisy. A gap is at Γ. It passes over one filled level for every 20 anions, and up to as many empty ones that are spread over fewer than ten atoms. Our DFT code is version 0.2.0, and VASP is version 6.6.1, in our patched build r10. PET-MAD gives forces in two ways, as the gradient of its energy and by a quicker direct prediction, which needn't agree with it. This cell was quenched with the gradient, and the glasses in the method's own check against measurements with the direct forces. The optical permittivity is from r²SCAN in VASP.", "check_against_measurements": {"summary": "This method failed its check, against internal photoemission from one group on 12 channels and photoemission from seven groups on silicon. Between channels, a change in the insulator's conduction edge over the channel's valence edge was 0.68 eV off (root mean square), where 0.5 was allowed and predicting no change gives 0.70. A change of insulator was 0.69 eV off for electrons, against 0.64, and 0.87 for holes, against 0.92. Without silica, both were about twice as far off as predicting no change. Against internal photoemission, the conduction edges of insulators other than silica lay 0.5 eV too low on silicon, on average, and 0.5 eV too high on germanium. Barriers for holes were 0.7 eV too high on average, and Al₂O₃'s and HfO₂'s on silicon 0.9 to 2.3 eV too high. Nine of the alloy channels weren't compared, SiGe among them. The channel's gap, which the barrier for electrons subtracts, is unchecked, as are the density, the permittivity and the bonds.", "properties": {}}, "caveats": ["By our own rule, a cell is partly crystallised if its cations' strongest Bragg peak is over half a perfect crystal's. Glassy ones have 0.15 to 0.4 of it, and some lie between.", "The hybrid's gaps of these glasses can miss those of real films by about 2 eV either way. Silica's is 9.9 eV against a measured 8.9 (Afanas'ev and Stesmans, 2000)."], "quench_ps": 14.1, "partly_crystallised": false, "density_g_cm3": 2.884, "optical_permittivity_zz": 2.984, "gap_ev": {"r2scan": 3.605, "hse06": 4.599, "dielectric_dependent_pbe0": 6.074, "dielectric_dependent_pbe0_with_vibrations": 5.595}, "cations": {"Ca": {"anions_around": 5.575, "median_bond_angstrom": 2.374}, "Si": {"anions_around": 4.0, "median_bond_angstrom": 1.633}}, "largest_force_left_ev_angstrom": 0.023, "structure_from_learned_potential": {"lattice_angstrom": [[11.841, 0.0, 0.0], [0.0, 11.841, 0.0], [0.0, 0.0, 11.841]], "sites_fractional": [["Ca", 0.8329, 0.532, 0.3914], ["O", 0.7508, 0.2328, 0.3594], ["O", 0.0158, 0.5589, 0.8491], ["Ca", 0.4325, 0.9048, 0.2407], ["O", 0.7977, 0.4343, 0.5573], ["Ca", 0.4651, 0.7718, 0.7432], ["O", 0.1737, 0.0875, 0.5995], ["O", 0.1648, 0.9405, 0.4276], ["Ca", 0.9235, 0.5829, 0.6855], ["O", 0.0322, 0.9937, 0.1026], ["Si", 0.9242, 0.9188, 0.1365], ["O", 0.534, 0.8323, 0.0999], ["Si", 0.4057, 0.1527, 0.4405], ["Ca", 0.54, 0.2274, 0.0062], ["O", 0.7729, 0.0136, 0.7417], ["Ca", 0.0241, 0.378, 0.2339], ["Si", 0.6597, 0.9689, 0.8174], ["Ca", 0.6923, 0.92, 0.0569], ["Si", 0.7902, 0.2863, 0.2361], ["O", 0.7273, 0.6077, 0.0725], ["Ca", 0.0252, 0.193, 0.0456], ["O", 0.3836, 0.3525, 0.0185], ["O", 0.1208, 0.1256, 0.8951], ["Ca", 0.6464, 0.3192, 0.5077], ["O", 0.1236, 0.3873, 0.9302], ["Ca", 0.3979, 0.4691, 0.3649], ["O", 0.9982, 0.4397, 0.4032], ["Ca", 0.4071, 0.7213, 0.9969], ["O", 0.3279, 0.3481, 0.7454], ["Ca", 0.3138, 0.0108, 0.725], ["O", 0.8036, 0.7098, 0.2894], ["O", 0.4345, 0.6095, 0.2137], ["Ca", 0.4555, 0.4678, 0.876], ["Ca", 0.6983, 0.6645, 0.8981], ["Ca", 0.6617, 0.5547, 0.6238], ["O", 0.1618, 0.2767, 0.1457], ["Ca", 0.1685, 0.4621, 0.7608], ["Ca", 0.3039, 0.1633, 0.1848], ["O", 0.8813, 0.8823, 0.4317], ["O", 0.1487, 0.6851, 0.5953], ["O", 0.2685, 0.1487, 0.4062], ["Si", 0.5406, 0.691, 0.46], ["Ca", 0.1996, 0.7409, 0.7734], ["O", 0.4176, 0.634, 0.4841], ["O", 0.0707, 0.321, 0.6644], ["Ca", 0.4957, 0.2429, 0.7308], ["Ca", 0.2822, 0.776, 0.4829], ["O", 0.4179, 0.1442, 0.5763], ["O", 0.0469, 0.1358, 0.4161], ["O", 0.8968, 0.3719, 0.9291], ["Ca", 0.9513, 0.3067, 0.5209], ["Ca", 0.4351, 0.9904, 0.9842], ["O", 0.6857, 0.2635, 0.1475], ["Ca", 0.7408, 0.4228, 0.0398], ["O", 0.7031, 0.0279, 0.5272], ["O", 0.9847, 0.6887, 0.414], ["Ca", 0.7526, 0.8452, 0.5738], ["O", 0.8183, 0.9816, 0.1942], ["O", 0.8123, 0.422, 0.2358], ["O", 0.3616, 0.8685, 0.6157], ["O", 0.4003, 0.1278, 0.8591], ["Ca", 0.0399, 0.1376, 0.7269], ["Ca", 0.5902, 0.15, 0.2742], ["O", 0.466, 0.2643, 0.385], ["Si", 0.9069, 0.7775, 0.3477], ["O", 0.6286, 0.0474, 0.9244], ["Si", 0.1573, 0.0732, 0.4634], ["O", 0.7681, 0.5489, 0.7732], ["Ca", 0.2657, 0.2516, 0.9024], ["Ca", 0.8972, 0.6565, 0.1201], ["O", 0.5459, 0.4134, 0.6364], ["Si", 0.3009, 0.6459, 0.2153], ["Si", 0.0049, 0.4576, 0.9449], ["O", 0.2551, 0.6544, 0.0864], ["O", 0.9077, 0.2255, 0.2019], ["Ca", 0.1336, 0.5546, 0.4436], ["O", 0.0045, 0.5049, 0.0755], ["Ca", 0.6164, 0.6772, 0.2159], ["Ca", 0.1579, 0.9012, 0.2371], ["O", 0.8868, 0.1355, 0.598], ["Ca", 0.3817, 0.5092, 0.6311], ["O", 0.2809, 0.9809, 0.1232], ["Ca", 0.2403, 0.2793, 0.5879], ["O", 0.618, 0.357, 0.8954], ["O", 0.3114, 0.5931, 0.7869], ["O", 0.5343, 0.8025, 0.3804], ["O", 0.3308, 0.861, 0.8753], ["Ca", 0.872, 0.0713, 0.3737], ["O", 0.2826, 0.765, 0.2844], ["O", 0.4621, 0.0432, 0.3798], ["Ca", 0.1647, 0.9566, 0.9546], ["O", 0.7106, 0.8528, 0.8701], ["O", 0.8837, 0.8379, 0.0325], ["O", 0.6832, 0.2083, 0.6643], ["O", 0.6238, 0.5901, 0.4141], ["Ca", 0.5159, 0.9485, 0.5384], ["O", 0.5606, 0.9458, 0.7284], ["O", 0.5229, 0.6454, 0.8722], ["Ca", 0.0337, 0.8324, 0.5716], ["O", 0.2738, 0.4368, 0.5009], ["O", 0.0809, 0.8973, 0.7798], ["Ca", 0.2313, 0.4481, 0.0825], ["O", 0.5928, 0.736, 0.5832], ["O", 0.9781, 0.8261, 0.233], ["O", 0.885, 0.766, 0.6692], ["Ca", 0.7613, 0.3616, 0.7762], ["O", 0.4836, 0.099, 0.1379], ["Si", 0.7594, 0.1008, 0.6294], ["Ca", 0.9057, 0.8613, 0.8298], ["O", 0.2354, 0.5381, 0.2746]]}, "structure_after_r2scan": {"lattice_angstrom": [[12.014, 0.357, -0.078], [0.357, 11.778, -0.293], [-0.078, -0.293, 11.591]], "sites_fractional": [["Ca", 0.8472, 0.5383, 0.4014], ["O", 0.7523, 0.2166, 0.3715], ["O", 0.9815, 0.5568, 0.9068], ["Ca", 0.4386, 0.8999, 0.2186], ["O", 0.7999, 0.4368, 0.58], ["Ca", 0.488, 0.8072, 0.7353], ["O", 0.1724, 0.1135, 0.5916], ["O", 0.1902, 0.9775, 0.3913], ["Ca", 0.9123, 0.5444, 0.7097], ["O", 0.0246, 0.9789, 0.0771], ["Si", 0.9201, 0.9074, 0.1116], ["O", 0.5381, 0.8048, 0.0724], ["Si", 0.4026, 0.1747, 0.4463], ["Ca", 0.5441, 0.209, 0.0207], ["O", 0.7714, 0.0031, 0.7315], ["Ca", 0.0176, 0.3268, 0.2685], ["Si", 0.6557, 0.9814, 0.8064], ["Ca", 0.677, 0.9316, 0.0616], ["Si", 0.7798, 0.2726, 0.2486], ["O", 0.7255, 0.5938, 0.078], ["Ca", 0.0115, 0.1845, 0.0341], ["O", 0.3684, 0.313, 0.0697], ["O", 0.1223, 0.119, 0.8762], ["Ca", 0.6571, 0.3291, 0.5142], ["O", 0.1157, 0.3798, 0.9495], ["Ca", 0.4128, 0.4696, 0.3942], ["O", 0.0048, 0.434, 0.4227], ["Ca", 0.3651, 0.7171, 0.9473], ["O", 0.3277, 0.3775, 0.7904], ["Ca", 0.334, 0.0424, 0.7142], ["O", 0.804, 0.7285, 0.2884], ["O", 0.4638, 0.587, 0.2436], ["Ca", 0.4324, 0.4514, 0.9517], ["Ca", 0.6526, 0.673, 0.9236], ["Ca", 0.6581, 0.5775, 0.6452], ["O", 0.1491, 0.247, 0.1493], ["Ca", 0.1594, 0.4991, 0.8135], ["Ca", 0.3105, 0.1654, 0.1865], ["O", 0.9171, 0.885, 0.4087], ["O", 0.1796, 0.7168, 0.5421], ["O", 0.2681, 0.1899, 0.4084], ["Si", 0.5488, 0.7034, 0.4677], ["Ca", 0.223, 0.7918, 0.7117], ["O", 0.4425, 0.6393, 0.5089], ["O", 0.0635, 0.4044, 0.6748], ["Ca", 0.4991, 0.2572, 0.7426], ["Ca", 0.306, 0.7938, 0.4476], ["O", 0.4107, 0.1667, 0.585], ["O", 0.0498, 0.1677, 0.4069], ["O", 0.8932, 0.3495, 0.9457], ["Ca", 0.9555, 0.3141, 0.5461], ["Ca", 0.4347, 0.9869, 0.9722], ["O", 0.6724, 0.255, 0.1635], ["Ca", 0.7366, 0.4096, 0.0589], ["O", 0.7071, 0.0125, 0.5111], ["O", 0.9968, 0.6756, 0.3816], ["Ca", 0.7596, 0.8153, 0.4974], ["O", 0.8228, 0.9733, 0.1864], ["O", 0.7982, 0.407, 0.2633], ["O", 0.3658, 0.8841, 0.605], ["O", 0.4078, 0.1412, 0.87], ["Ca", 0.033, 0.0766, 0.7137], ["Ca", 0.5971, 0.1337, 0.2926], ["O", 0.4769, 0.2723, 0.3959], ["Si", 0.9256, 0.7738, 0.3192], ["O", 0.6466, 0.0598, 0.9233], ["Si", 0.1657, 0.1048, 0.4494], ["O", 0.7531, 0.556, 0.8036], ["Ca", 0.257, 0.2467, 0.9181], ["Ca", 0.8972, 0.6453, 0.0845], ["O", 0.5598, 0.4202, 0.6541], ["Si", 0.336, 0.6212, 0.2072], ["Si", 0.9915, 0.4378, 0.9754], ["O", 0.3155, 0.5832, 0.07], ["O", 0.893, 0.206, 0.1993], ["Ca", 0.1444, 0.5498, 0.4487], ["O", 0.994, 0.4727, 0.1148], ["Ca", 0.6252, 0.6725, 0.2212], ["Ca", 0.1628, 0.9023, 0.2136], ["O", 0.8866, 0.1212, 0.5889], ["Ca", 0.3913, 0.5323, 0.6797], ["O", 0.2858, 0.9815, 0.1036], ["Ca", 0.2305, 0.3144, 0.6171], ["O", 0.5979, 0.3546, 0.9203], ["O", 0.2633, 0.6417, 0.8052], ["O", 0.5221, 0.8047, 0.3774], ["O", 0.3278, 0.8856, 0.8523], ["Ca", 0.8898, 0.0713, 0.366], ["O", 0.3003, 0.7576, 0.2356], ["O", 0.4481, 0.0562, 0.3783], ["Ca", 0.1621, 0.9534, 0.9381], ["O", 0.6749, 0.8494, 0.8439], ["O", 0.8673, 0.8319, 0.0052], ["O", 0.6845, 0.2019, 0.6583], ["O", 0.6528, 0.6161, 0.4276], ["Ca", 0.5208, 0.9607, 0.5309], ["O", 0.5461, 0.9921, 0.7255], ["O", 0.4974, 0.6397, 0.8254], ["Ca", 0.0184, 0.8024, 0.5539], ["O", 0.2926, 0.451, 0.5295], ["O", 0.0493, 0.8901, 0.7477], ["Ca", 0.2068, 0.4265, 0.1224], ["O", 0.6007, 0.7718, 0.5829], ["O", 0.9858, 0.8075, 0.1965], ["O", 0.8708, 0.7237, 0.6298], ["Ca", 0.7274, 0.3711, 0.7842], ["O", 0.5216, 0.0532, 0.1388], ["Si", 0.7607, 0.089, 0.6175], ["Ca", 0.8749, 0.8297, 0.7997], ["O", 0.2591, 0.5407, 0.2829]]}, "run_times": ["r²SCAN and HSE06 on the channel's crystal in our DFT code (8 atoms): 26 s on 16 vCPUs (Intel Xeon).", "melt and quench of the insulator on the channel with PET-MAD, 10 runs (225 atoms): 544 to 1,402 s each on 16 vCPUs (AMD EPYC, Intel Xeon).", "r²SCAN relaxation of the stack in our DFT code, 10 runs (225 atoms): 125 to 581 s each on 16 vCPUs (AMD EPYC, Intel Xeon).", "melt, quench and vibrations of the glass with PET-MAD, on its energy's gradient, 6 runs (110 atoms): 2,086 to 2,393 s each on 4 vCPUs (Intel Xeon).", "r²SCAN relaxation of the glass in our DFT code, 6 runs (110 atoms): 94 to 356 s each on 16 vCPUs (AMD EPYC, Intel Xeon).", "levels of the glass in our DFT code, once with HSE06 and twice with dielectric-dependent PBE0, 6 runs (110 atoms): 266 to 454 s each on 16 vCPUs (AMD EPYC, Intel Xeon)."]}